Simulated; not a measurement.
{"material": "amorphous SiO₂/largely crystalline HfO₂ with an oxide layer of 50% Nb and 50% Ta", "family": "dipole layers between amorphous silica and largely crystalline hafnia", "design": {"dopant": "Nb", "codopant": "Ta", "share": 50}, "added_cations_1e14_per_cm2": {"Nb": 3.63, "Ta": 3.63}, "method": "Learned potentials made this structure. NEP89 quenched the two films, and PET-MAD relaxed them, and then, with every mass set to 25 u, melted the middle of the stack at 5000 K, held it at 3200 K for 4.5 ps, cooled it to 1400 K in 9 ps and then to 100 K, and relaxed it. r²SCAN at 500 eV (PAW, Γ point, dipole correction) then relaxed it for up to 12 steps, towards 0.12 eV/Å. Atoms tagged 0 stayed where the potentials put them, and those tagged 2 moved as one body. The undoped stacks' and crystalline oxides' values were calculated beforehand in the DFT code, with the same PAW files. A threshold shift is the vacuum step of a blank, which is the same stack with a layer of HfO₂, less this stack's.", "check_against_measurements": "This method missed its check: for six elements, differences between mean shifts were 0.32 V off, where 0.25 was allowed and predicting no change gives 0.44. That supports a large change's direction, and not its size. The other quantities are unchecked. No measured shift was compared for Nb.", "limits": "There is no silicon channel, gate metal or fixed charge, and the layer was put at the interface by hand. The potentials have no explicit long-range electrostatics. PET-MAD's energies favour large dipoles more than r²SCAN's do, so it probably exaggerates differences between layers. The slab's free faces can set its gap. The melt's height is fixed by an assumed volume for each oxide, which the added thickness mostly repeats.", "note": "This is one small glass. Its step scatters from glass to glass by 0.6 to 1.2 V, depending on the layer, so only the mean of many is a prediction. A state's shares are as the DFT code divides it among the atoms, and another division would give other shares.", "zero_of_the_shifts": "The blank only adds HfO₂ to HfO₂, which should shift nothing, yet its vacuum step lies 0.26 ± 0.05 V from that of the stack with no layer, for an unknown cause. So the zero of these shifts is unsure by about that much, and those from the blank were mostly more negative than the measured ones. This layer's mean shift is negative from the blank and positive from the stack with no layer, so the calculation doesn't show which way it moves a threshold.", "threshold_shift_of_all_cells_V": {"mean": -0.201, "standard_error": 0.067, "cells": 128, "mean_from_the_stack_with_no_layer": 0.063}, "r2SCAN": {"vacuum_step_hafnia_less_silica_eV": -1.709, "slab_gap_eV": 3.002, "highest_filled_state_shares": {"Si": 0.03, "O": 0.96, "Hf": 0.0, "Ta": 0.01, "Nb": 0.0}, "lowest_empty_state_shares": {"Si": 0.0, "O": 0.29, "Hf": 0.03, "Ta": 0.01, "Nb": 0.66}, "threshold_shift_V": 0.201, "largest_force_left_eV_per_angstrom": 0.336, "dopants": {"Nb": {"effective_coordination_number": 4.71, "oxygen_bond_angstrom": 1.928, "share_of_its_oxygens_on_Si": 0.11, "share_of_its_oxygens_on_Hf": 0.61}, "Ta": {"effective_coordination_number": 5.1, "oxygen_bond_angstrom": 1.949, "share_of_its_oxygens_on_Si": 0.37, "share_of_its_oxygens_on_Hf": 0.37}}, "Si_O_Si_bridges": 44, "oxygens_on_one_Si": 8, "O_O_bonds": 0}, "structure_from_the_learned_potentials": {"cell_angstrom": [10.5, 10.5, 30.0], "elements": "Si O O O O O O Si O Si O O Si O Si Si O O O O O O O Si O Si Si Si O Si O O Si O Si O O O Si Si O O O O O O Si Si O O O O O O Si Si O O O O O Si Si O O O O Si O Si O Si O Hf Hf O Hf Hf Hf O O Hf Hf O O Hf Hf O Hf O O O O O O O Hf O Hf Hf O O O Hf O O O O O O Hf O O Hf O O O Hf O O O Hf O O O Hf O Hf O O O O O O O Hf Hf O Hf Hf O O O O O O O O O O O Ta O O O O O Ta Nb Ta O Ta O O Nb O O Nb Nb O O O", "tags": "0001010101010001011001101010100111000001011010011110001100101100101111101222212122212212112121222111122122112211111112222221122111212121122121111111111111111111111111111111", "positions_angstrom": [[4.192, 7.309, 6.391], [10.113, 2.678, 7.067], [5.676, 0.878, 5.269], [1.54, 4.682, 13.734], [7.445, 2.252, 6.775], [3.65, 8.427, 12.43], [2.158, 2.069, 6.546], [5.184, 8.42, 11.925], [2.629, 6.923, 6.164], [0.524, 0.506, 11.786], [1.363, 6.406, 8.492], [1.525, 5.426, 10.91], [7.486, 5.762, 8.726], [6.693, 7.176, 8.612], [5.198, 10.013, 6.088], [8.588, 0.271, 9.913], [8.448, 8.192, 6.525], [7.852, 5.318, 10.25], [9.961, 5.027, 12.224], [10.499, 6.681, 6.124], [5.989, 3.708, 5.401], [3.485, 2.945, 10.657], [1.85, 8.003, 10.466], [3.377, 1.341, 7.341], [1.538, 9.793, 12.365], [1.363, 6.176, 6.864], [7.491, 2.51, 14.673], [5.959, 2.256, 6.152], [6.038, 9.577, 12.651], [1.162, 3.162, 7.227], [6.44, 9.789, 7.11], [5.674, 6.851, 12.212], [0.996, 6.674, 10.02], [9.935, 10.426, 10.749], [8.837, 1.728, 7.372], [5.156, 6.067, 6.032], [8.263, 9.516, 8.928], [6.666, 4.734, 7.772], [5.213, 7.354, 9.229], [8.93, 5.94, 11.355], [4.788, 8.552, 5.485], [5.249, 1.462, 11.87], [4.644, 6.035, 10.001], [4.737, 2.256, 7.252], [7.46, 0.501, 11.013], [1.644, 3.34, 8.783], [6.424, 5.077, 6.178], [6.537, 0.607, 12.315], [7.305, 1.348, 13.529], [2.962, 4.262, 16.154], [9.217, 1.933, 18.84], [8.926, 6.031, 8.042], [8.643, 1.626, 8.98], [3.774, 10.405, 6.758], [4.496, 2.876, 11.922], [4.745, 5.617, 11.572], [4.245, 7.67, 7.989], [7.83, 5.786, 5.677], [5.251, 8.571, 10.31], [1.404, 4.589, 6.541], [1.202, 7.156, 12.849], [2.079, 8.27, 12.05], [8.938, 6.659, 6.532], [8.978, 0.225, 6.76], [0.109, 0.95, 13.266], [2.813, 1.052, 8.839], [9.919, 6.907, 10.448], [2.292, 2.255, 9.83], [1.304, 1.637, 10.942], [1.015, 5.522, 12.482], [3.486, 5.62, 12.536], [8.029, 9.513, 7.317], [5.903, 9.936, 18.847], [9.548, 1.584, 24.304], [4.3, 9.418, 23.203], [0.802, 7.978, 24.727], [6.049, 1.582, 24.305], [1.95, 5.824, 17.078], [9.548, 6.834, 24.303], [3.06, 6.711, 15.566], [2.55, 8.301, 22.911], [7.798, 9.42, 23.206], [2.55, 6.83, 24.3], [4.17, 4.394, 20.979], [0.796, 5.538, 24.67], [0.799, 4.167, 23.201], [9.755, 5.764, 20.702], [7.794, 5.54, 24.676], [2.533, 0.504, 20.61], [2.616, 7.029, 18.826], [7.8, 2.732, 24.73], [2.249, 1.539, 15.021], [6.05, 3.053, 22.915], [4.285, 1.715, 17.553], [7.8, 7.982, 24.731], [4.298, 7.979, 24.729], [7.798, 4.17, 23.204], [2.508, 2.144, 19.37], [7.797, 8.692, 18.908], [6.168, 0.621, 20.589], [7.77, 9.727, 20.941], [2.549, 3.05, 22.909], [4.297, 2.729, 24.729], [4.282, 8.378, 19.355], [7.794, 0.291, 24.679], [9.537, 0.331, 22.719], [6.335, 1.996, 18.887], [9.812, 4.385, 19.24], [0.802, 2.729, 24.728], [2.545, 0.326, 22.718], [2.518, 5.688, 20.524], [4.563, 8.016, 17.383], [4.153, 6.934, 20.816], [4.392, 2.941, 19.149], [0.274, 7.1, 17.782], [0.909, 4.417, 21.121], [0.603, 1.725, 20.63], [0.8, 9.417, 23.202], [9.548, 8.305, 22.915], [6.044, 0.33, 22.719], [0.796, 0.288, 24.672], [4.299, 4.168, 23.202], [2.546, 5.576, 22.717], [7.814, 1.861, 20.901], [0.221, 5.141, 16.348], [6.049, 6.831, 24.303], [6.043, 5.579, 22.717], [5.835, 5.766, 20.619], [0.753, 9.727, 21.079], [9.08, 7.428, 19.917], [4.3, 0.288, 24.674], [5.204, 10.042, 15.912], [6.05, 8.304, 22.915], [4.316, 9.695, 21.036], [9.537, 5.58, 22.718], [7.786, 3.463, 19.259], [9.444, 0.565, 20.582], [9.549, 3.055, 22.915], [2.549, 1.581, 24.302], [0.75, 8.357, 19.321], [4.299, 5.537, 24.673], [5.87, 4.448, 19.113], [7.785, 4.768, 20.928], [4.447, 1.677, 20.701], [0.929, 6.974, 20.798], [8.887, 2.169, 15.546], [5.221, 5.103, 14.494], [0.624, 2.256, 17.439], [5.841, 7.521, 14.745], [2.159, 4.515, 18.785], [9.712, 9.806, 18.935], [6.897, 5.946, 14.027], [5.487, 4.172, 11.684], [8.049, 4.641, 17.57], [3.807, 3.002, 13.379], [2.768, 9.3, 14.935], [2.487, 9.588, 19.162], [4.308, 8.237, 15.587], [9.117, 6.001, 16.894], [5.84, 0.826, 17.053], [8.021, 6.53, 12.558], [3.385, 4.586, 14.373], [7.468, 4.008, 14.087], [6.28, 7.443, 19.618], [9.517, 1.11, 16.94], [8.302, 6.244, 15.216], [7.84, 0.24, 17.248], [0.755, 2.987, 19.124], [1.416, 0.131, 14.608], [8.19, 7.635, 17.365], [6.38, 2.179, 15.826], [0.117, 10.374, 16.066]]}, "structure_after_r2SCAN": {"cell_angstrom": [10.5, 10.5, 30.0], "elements": "Si O O O O O O Si O Si O O Si O Si Si O O O O O O O Si O Si Si Si O Si O O Si O Si O O O Si Si O O O O O O Si Si O O O O O O Si Si O O O O O Si Si O O O O Si O Si O Si O Hf Hf O Hf Hf Hf O O Hf Hf O O Hf Hf O Hf O O O O O O O Hf O Hf Hf O O O Hf O O O O O O Hf O O Hf O O O Hf O O O Hf O O O Hf O Hf O O O O O O O Hf Hf O Hf Hf O O O O O O O O O O O Ta O O O O O Ta Nb Ta O Ta O O Nb O O Nb Nb O O O", "tags": "0001010101010001011001101010100111000001011010011110001100101100101111101222212122212212112121222111122122112211111112222221122111212121122121111111111111111111111111111111", "positions_angstrom": [[4.192, 7.309, 6.391], [10.113, 2.678, 7.067], [5.676, 0.878, 5.269], [1.515, 4.785, 13.805], [7.445, 2.252, 6.775], [3.613, 8.545, 12.497], [2.158, 2.069, 6.546], [5.136, 8.465, 11.905], [2.629, 6.923, 6.164], [0.347, 0.519, 11.744], [1.363, 6.406, 8.492], [1.47, 5.449, 10.954], [7.486, 5.762, 8.726], [6.693, 7.176, 8.612], [5.198, 10.013, 6.088], [8.42, 0.299, 9.902], [8.448, 8.192, 6.525], [7.87, 5.328, 10.247], [9.897, 5.184, 12.29], [10.499, 6.681, 6.124], [5.989, 3.708, 5.401], [3.225, 2.917, 10.818], [1.894, 8.004, 10.484], [3.377, 1.341, 7.341], [1.392, 9.846, 12.315], [1.363, 6.176, 6.864], [7.343, 2.738, 14.35], [5.959, 2.256, 6.152], [6.031, 9.626, 12.575], [1.162, 3.162, 7.227], [6.44, 9.789, 7.11], [5.591, 6.87, 12.153], [1.011, 6.693, 10.02], [9.596, 10.412, 10.947], [8.837, 1.728, 7.372], [5.156, 6.067, 6.032], [8.263, 9.516, 8.928], [6.666, 4.734, 7.772], [5.213, 7.354, 9.229], [8.921, 6.054, 11.316], [4.788, 8.552, 5.485], [4.966, 1.438, 11.975], [4.604, 6.037, 9.975], [4.737, 2.256, 7.252], [7.093, 0.612, 10.746], [1.644, 3.34, 8.783], [6.424, 5.077, 6.178], [6.374, 0.686, 12.178], [7.263, 1.552, 13.218], [3.12, 4.557, 16.389], [8.816, 2.556, 18.478], [8.926, 6.031, 8.042], [8.643, 1.626, 8.98], [3.774, 10.405, 6.758], [4.31, 2.904, 12.01], [4.643, 5.617, 11.542], [4.245, 7.67, 7.989], [7.83, 5.786, 5.677], [5.178, 8.583, 10.295], [1.404, 4.589, 6.541], [1.165, 7.241, 12.865], [2.031, 8.352, 12.062], [8.938, 6.659, 6.532], [8.978, 0.225, 6.76], [0.016, 1.132, 13.183], [2.813, 1.052, 8.839], [9.935, 6.975, 10.4], [2.194, 2.213, 9.817], [1.065, 1.522, 10.723], [0.975, 5.603, 12.532], [3.421, 5.696, 12.547], [8.029, 9.513, 7.317], [5.439, 10.473, 18.43], [9.107, 2.285, 23.869], [3.859, 10.118, 22.768], [0.36, 8.679, 24.292], [5.608, 2.283, 23.87], [1.665, 6.395, 16.821], [9.107, 7.534, 23.868], [2.965, 6.837, 15.247], [2.109, 9.001, 22.476], [7.357, 10.121, 22.771], [2.108, 7.531, 23.865], [3.75, 5.093, 20.64], [0.355, 6.238, 24.235], [0.358, 4.867, 22.766], [9.33, 6.44, 20.263], [7.353, 6.241, 24.241], [2.16, 1.202, 20.136], [2.264, 7.638, 18.452], [7.359, 3.433, 24.295], [2.07, 1.722, 14.989], [5.608, 3.753, 22.48], [3.898, 1.914, 17.03], [7.359, 8.682, 24.296], [3.857, 8.679, 24.294], [7.356, 4.871, 22.769], [2.071, 2.75, 18.766], [7.4, 9.244, 18.485], [5.68, 1.296, 20.109], [7.368, 10.398, 20.442], [2.108, 3.751, 22.474], [3.856, 3.43, 24.294], [3.894, 8.991, 18.989], [7.353, 0.992, 24.244], [9.096, 1.032, 22.284], [5.936, 2.544, 18.281], [9.369, 5.162, 18.678], [0.36, 3.429, 24.293], [2.104, 1.027, 22.283], [2.128, 6.313, 20.162], [4.312, 8.359, 17.081], [3.76, 7.597, 20.436], [3.908, 3.485, 18.199], [-0.008, 7.635, 17.386], [0.408, 5.085, 20.691], [0.213, 2.42, 20.192], [0.358, 10.117, 22.767], [9.107, 9.006, 22.48], [5.603, 1.03, 22.284], [0.355, 0.988, 24.236], [3.858, 4.868, 22.767], [2.105, 6.277, 22.282], [7.323, 2.519, 20.45], [0.034, 5.471, 16.201], [5.608, 7.531, 23.868], [5.602, 6.28, 22.282], [5.401, 6.335, 20.188], [0.318, 10.411, 20.645], [8.828, 8.225, 19.56], [3.858, 0.988, 24.239], [5.027, 10.289, 15.433], [5.609, 9.004, 22.48], [3.907, 10.388, 20.621], [9.096, 6.281, 22.283], [7.281, 4.036, 18.782], [9.015, 1.223, 20.178], [9.108, 3.755, 22.48], [2.108, 2.282, 23.867], [0.369, 8.973, 18.929], [3.858, 6.237, 24.238], [5.392, 4.989, 18.677], [7.364, 5.429, 20.458], [3.996, 2.356, 20.045], [0.55, 7.616, 20.404], [8.636, 2.345, 15.299], [5.195, 5.267, 14.456], [0.224, 2.681, 17.062], [5.733, 7.699, 14.564], [1.67, 5.144, 18.466], [9.411, 10.512, 18.474], [6.838, 6.166, 13.849], [5.327, 4.147, 11.639], [7.616, 4.906, 16.992], [3.745, 3.16, 13.497], [2.49, 9.435, 14.862], [2.108, 10.205, 18.767], [4.15, 8.478, 15.286], [8.868, 6.3, 16.704], [5.528, 1.125, 16.605], [7.962, 6.796, 12.379], [3.374, 4.783, 14.459], [7.41, 4.249, 13.791], [5.925, 8.058, 19.294], [9.245, 1.389, 16.776], [8.273, 6.6, 14.952], [7.463, 0.493, 16.994], [0.31, 3.61, 18.665], [1.212, 0.338, 14.554], [7.832, 7.851, 17.195], [6.107, 2.456, 15.378], [-0.114, 10.64, 15.972]]}, "run_times": ["melt and quench of 2 cells with the learned potential PET-MAD, 64 runs (172 atoms): 2,566 to 5,999 s each on 4 vCPUs (AMD EPYC, Intel Xeon).", "r²SCAN relaxation, 128 runs (172 atoms): 135 to 1,030 s each on 16 vCPUs (AMD EPYC, Intel Xeon).", "HSE06 single point, 4 runs (172 atoms): 442 to 1,088 s each on 16 vCPUs (AMD EPYC, Intel Xeon)."]}